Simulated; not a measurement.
{"fragment": "cyclo[C(CHCH2)CHCHCHCHCH]", "formula": "C8H8", "face": "Mo(110)", "about": "Part of a network of reactions for the thermal atomic layer deposition of Mo on itself. The slab was cut from the crystal at rev-vdW-DF2's lattice (a = 3.149 Å), and is 6.7 Å thick, with its lowest 50% of atoms held. In rev-vdW-DF2's tests of this slab with Cl, CO and an adatom, a finer k-mesh than the energies' moved an energy of adsorption by up to 0.03 eV (1.5%), a wider cell (where the site was the same) by 0.02 eV (0.8%), and more held layers by 0.02 eV (0.9%), where the percentages are of those energies' mean size. ", "method": "Plane-wave PAW DFT. rev-vdW-DF2 made the structures and vibrations, from starts that learned potentials proposed, and r²SCAN+rVV10, optB88-vdW and RPBE are single points on those structures. optB88-vdW is close kin to rev-vdW-DF2, so their agreement shows little, and RPBE has no dispersion, so it binds large fragments too weakly. A star marks what is adsorbed. Each fragment is alone in its cell on a clean face, where a film that grows is crowded and rough. Energies are electronic, with no zero-point energy unless they say so. The slab is Mo64, with its lowest 32 atoms held, in a cell of 1.12 nm² by 22.5 Å, with a dipole correction. Its k-mesh is 2×2 shifted for structures and 3×3 for energies, which are extrapolated from a Gaussian smearing of 0.2 eV. Each energy had a search for lower electronic states. rev-vdW-DF2's also tested for a magnet, and the other methods have spin only where it found one. Free molecules and solids were relaxed in rev-vdW-DF2 too, in cells and meshes of their own, and each method has one cutoff for them and the slab. Atoms count as bonded within 1.22 times the sum of their covalent radii plus 0.1 Å, and hollows of different stacking aren't told apart. Wavenumbers are with the slab held still, so by the reduced mass the stretch of a bond to one of its atoms is too low, by up to about half where that atom is much the lighter.", "search": "The learned potential PET-MAD relaxed 64 starts, which were made by docking it at random sites. It then tried 32 changes to the lowest. Another learned potential relaxed 96 more starts. DFT relaxed 5 of the proposed structures.", "known_errors": ["Against 9 binding energies of H, O and small molecules on Ru, Rh and Ir, derived from measurements, the mean absolute error was 0.33 eV (29% of the mean size) in rev-vdW-DF2, 0.49 (43%) in r²SCAN+rVV10, 0.33 (29%) in optB88-vdW and 0.29 (25%) in RPBE. In rev-vdW-DF2, all of them were too strong. RPBE's error is mostly that of NH₃ and two alkanes, which it binds too weakly or not at all. In rev-vdW-DF2, 7 differences between them of over 0.2 eV (0.61 on average) were 25% off, and 100% had the right sign. So rev-vdW-DF2 missed our pass mark (0.2 eV and 25%, with differences under 50% off and 85% right in sign). Trends between faces are barely tested. No measured case had a halogen, a precursor or a large ligand, or was on Mo or a compound.", "A random 75 early fragments were searched again, about three times as hard and from another seed. In rev-vdW-DF2 that found a state over 0.1 eV lower (3% of a mean formation energy) in 6 of them, by at most 0.8 eV. The larger ones among them had had about 50 to 65 starts on PET-MAD, where later ones have 112."], "first_starts_that_became_something_else_on_PET-MAD": {"cyclo[C(CHCH2)CCHCHCHCH]* + H*": 6, "cyclo[C(CHCH2)CHCCHCHCH]* + H*": 1}, "adsorption_energy_eV": {"reaction": "cyclo[C(CHCH2)CHCHCHCHCH](g) → cyclo[C(CHCH2)CHCHCHCHCH]*", "rev-vdW-DF2": -4.04, "r²SCAN+rVV10": -4.48, "optB88-vdW": -3.74, "RPBE": -1.88, "range": "2.60 eV, 74% of their mean size (0.74 eV without RPBE)", "signs": "agree"}, "formation_energy_eV": {"reaction": "8 CH4(g) → cyclo[C(CHCH2)CHCHCHCHCH]* + 12 H2(g)", "rev-vdW-DF2": 4.87, "r²SCAN+rVV10": 5.65, "optB88-vdW": 5.04, "RPBE": 7.94, "range": "3.07 eV, 52% of their mean size (0.78 eV without RPBE)", "signs": "agree"}, "desorption": {"about": "Whole, by detailed balance with an ideal gas, assuming that every collision sticks with no barrier, on 15 sites a nm². It may react sooner. The adsorbate's atoms vibrate harmonically on a rigid slab, with imaginary modes and those under 50 cm⁻¹ raised to that, which understates the entropy of what is loosely bound.", "°C": [200, 300, 400], "rev-vdW-DF2_zero_point_change_on_adsorbing_eV": -0.12, "free_energy_of_adsorption_at_10_Pa_eV": {"rev-vdW-DF2": [-2.61, -2.29, -1.97], "r²SCAN+rVV10": [-3.05, -2.73, -2.42], "optB88-vdW": [-2.31, -1.99, -1.68], "RPBE": [-0.45, -0.13, 0.19]}, "log10_rate_constant_per_s": {"rev-vdW-DF2": [-23.9, -16.3, -10.9], "r²SCAN+rVV10": [-28.6, -20.2, -14.3], "optB88-vdW": [-20.8, -13.7, -8.7], "RPBE": [-0.9, 2.7, 5.2], "range": [27.7, 22.9, 19.5], "range_without_RPBE": [7.8, 6.5, 5.6]}}, "in_rev-vdW-DF2": {"bonded": "C to 3 Mo; C to 1 Mo (×5); C to 2 Mo (×2)", "bonds_to_the_slab_Å": {"C1–Mo(s)": [2.37, 2.38, 2.5], "C4–Mo(s)": [2.18], "C6–Mo(s)": [2.54], "C7–Mo(s)": [2.21], "C9–Mo(s)": [2.53, 2.59], "C11–Mo(s)": [2.2], "C13–Mo(s)": [2.56, 2.67], "C15–Mo(s)": [2.28]}, "own_bonds_Å": {"C1–C4": 1.48, "C4–C6": 1.45, "C6–C7": 1.45, "C7–C9": 1.44, "C9–C11": 1.45, "C11–C13": 1.45, "C6–C15": 1.46, "C13–C15": 1.43}, "bader_charge_e": -1.38, "bader_charges_e": {"C1": -0.41, "C4": -0.18, "C6": -0.11, "C7": -0.18, "C9": -0.18, "C11": -0.19, "C13": -0.16, "C15": -0.18}, "work_function_eV": {"clean": 4.84, "with_it": 4.01}, "d_band_centre_of_the_bonded_atoms_when_clean_eV": -0.21, "largest_move_of_a_slab_atom_Å": 0.14, "wavenumbers_cm-1": "105 147 159 230 242 287 316 357 445 464 476 517 538 553 594 649 670 677 683 720 771 834 858 895 955 961 1009 1039 1085 1096 1115 1150 1230 1283 1300 1325 1333 1367 1371 1416 2571 2724 2982 3024 3052 3057 3066 3069", "poses_and_their_eV_above_it_on_the_structures_mesh": [["C to 3 Mo; C to 1 Mo (×5); C to 2 Mo (×2)", 0.0], ["C to 2 Mo (×3); H to 1 Mo; C to 1 Mo (×5)", 0.08], ["C to 2 Mo (×5); C to 1 Mo (×3)", 0.19], ["C to 3 Mo; H to 1 Mo; C to 1 Mo (×5); C to 2 Mo (×2)", 0.37]], "structure_Å": "C1 0.00 0.00 1.80; H2 -0.15 -1.08 2.10; H3 -0.89 0.56 2.20; C4 1.26 0.62 2.26; H5 1.23 1.55 2.82; C6 2.50 -0.13 2.21; C7 2.47 -1.58 2.26; H8 1.60 -2.07 2.71; C9 3.70 -2.32 2.20; H10 3.66 -3.38 2.50; C11 4.98 -1.66 2.32; H12 5.81 -2.19 2.79; C13 5.00 -0.20 2.29; H14 5.92 0.29 2.62; C15 3.79 0.56 2.31; H16 3.80 1.57 2.74; Mo(s) -0.31 -1.74 0.04; Mo(s) -1.29 0.87 0.02; Mo(s) 1.45 0.81 0.09; Mo(s) 2.45 -1.81 0.06; Mo(s) 5.15 -1.76 0.13; Mo(s) 4.21 0.81 0.08"}, "run_times": ["a search for a fragment's poses with the learned potential PET-MAD (80 atoms): 208 s on 16 vCPUs (AMD EPYC).", "relaxations with a learned potential, and not DFT (80 atoms): 21 s on one shared H100.", "rev-vdW-DF2 relaxation of a slab, 6 runs (64 to 80 atoms): 29 to 138 s each on 16 vCPUs (AMD EPYC).", "rev-vdW-DF2 single point on a slab, with a search for lower electronic states, 3 runs (64 to 80 atoms): 19 to 256 s each on 16 vCPUs (AMD EPYC).", "r²SCAN+rVV10 single point on a slab, with a search for lower electronic states, 2 runs (64 to 80 atoms): 123 to 151 s each on 16 vCPUs (AMD EPYC).", "optB88-vdW single point on a slab, with a search for lower electronic states, 2 runs (64 to 80 atoms): 37 to 73 s each on 16 vCPUs (AMD EPYC).", "RPBE single point on a slab, with a search for lower electronic states, 2 runs (64 to 80 atoms): 32 to 49 s each on 16 vCPUs (AMD EPYC).", "rev-vdW-DF2 force constants of an adsorbate by finite differences in the DFT code, 3 runs (80 atoms): 544 to 564 s each on 16 vCPUs (AMD EPYC)."]}